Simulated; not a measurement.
{"formula": "Nd2Zr2O7", "space_group": "Fd-3m", "property": "Bader charges", "method": {"name": "r²SCAN, with Bader's analysis of the density", "program": "our DFT code", "known_error": "In our tests on ten compounds of lanthanides with 4f in the core, our DFT code's charge on the lanthanide was 0.03 to 0.08 e higher than VASP's, and no other element's differed by more."}, "notes": ["A Bader charge is not an oxidation state: in a salt it's usually smaller, and in an alloy it also counts how the atoms share the space.", "Our own script averages the atoms' charges, and gives any maximum of the density on a bond between two like atoms of a non-metal or metalloid to those atoms.", "The remaining notes are on the crystal's structure and ground state.", "Nd is calculated as trivalent, with its 4f electrons held in the core, so their moment and levels are left out. Its PAW file is pslibrary's, regenerated with an added f projector that was set by agreement with VASP.", "The gap in r²SCAN is usually too narrow, but the 4f levels that are left out, above all Pr's and Tb's, can really lie inside a wide gap, and make the real one narrower still."], "caution": "The crystal's structure or ground state is in some doubt; see the notes after the results.", "structure": {"origin_choice": 2, "cell": {"a": 10.709}, "sites": [["Nd", "16c", 0, 0, 0], ["Zr", "16d", 0.5, 0.5, 0.5], ["O", "8a", 0.125, 0.125, 0.125], ["O", "48f", 0.4157, 0.125, 0.125]], "relaxed_in": "r²SCAN", "starting_structure": "a measured one from the Crystallography Open Database"}, "values": {"mean_charges_e": {"Nd": 2.24, "Zr": 2.69, "O": -1.41}, "mean_basin_volumes_Å3": {"Nd": 16.4, "Zr": 10.1, "O": 14.3}}, "ground_state": {"method": "r²SCAN", "program": "our DFT code", "energy_above_hull_meV_per_atom": 0, "magnetic_order_without_4f_moments": "none"}, "notes_on_the_results": {"notes": ["The remaining notes are on the crystal's structure and ground state.", "Learned potentials relaxed some other structures of this formula and put them higher, and DFT didn't calculate them, so one may still be lower."]}, "run_times": {"this_property": ["Our DFT code, r²SCAN single point with Bader charges (22 atoms, 5×5×5 k-mesh): 25 s on 4 vCPUs (AMD EPYC)."]}}